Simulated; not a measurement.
{"what": "The passage of one Hf atom through monolayer 1H-MoS₂ with a 21.8° tilt boundary of pentagons and heptagons, with Mo–Mo bonds.", "series": ["Metals through monolayer 1H-MoS₂ with a 21.8° tilt boundary of pentagons and heptagons, with Mo–Mo bonds (the metal changes)", "Hf through openings in monolayer 1H-MoS₂ (the opening changes)"], "method": "Plane-wave PAW DFT in our DFT code, with a smooth cutoff about 450 eV, Gaussian smearing of 0.01 eV, a dipole correction and a search for lower electronic states at each minimum and top. Structures, and every value that names no other method, are from r²SCAN+rVV10 on Γ alone, at its own lattice constant. The values of HSE06+rVV10, rev-vdW-DF2, RPBE are single points at those structures, and not their own minima or saddles. HSE06's rVV10 has our DFT code's own fitted damping. RPBE has no dispersion. Each value under energies includes the change that r²SCAN+rVV10 gave on a Γ-centred 3×3 k-mesh. The periodic cell is neutral, with one guest, and the sheet free-standing, with no substrate, metal film or field. Energies are static, with no zero-point or thermal terms, and with collinear spin and no spin–orbit coupling.", "search": "The learned potential PET-MAD-S 1.6 proposed the structures: it dropped the atom on up to ten spots of each face (or of one, where they're alike) and put it at 16 random places in the sheet, all within 2.6 Å of the defect's middle, and relaxed 10 ways through, of which 2 had their minima relaxed in DFT. The minima and tops given here were then relaxed in r²SCAN+rVV10, with every atom free and the cell fixed, the tops by a climbing elastic band. The atom was also dropped into the widest channel in r²SCAN+rVV10 itself. The path is the lowest over all those hops, which may be joined through copies by symmetry. Hops that looked far lower than the highest weren't climbed. No path was tried on which the atom stays behind in place of one of the sheet's, so a lower route may exist. The landings and the path were chosen on the coarser k-mesh. In choosing the deepest minimum, one more within 0.15 eV of the lowest was also compared on the finer one.", "lab_check": "The barriers are unchecked, as we found no measured one for a metal's passage through a known opening. Against related measurements, mostly on supported sheets or bulk crystals, r²SCAN+rVV10 missed two of our marks. Taking a top under the free atom's energy plus 0.3 eV as passable, it gave 4 of 5 reported outcomes (3 of them inferred with DFT's help), but not the only one that was blocked, Au at bilayer silica. For K on graphene it gave a binding 46% (0.46 eV) stronger, and a height just over 7% lower, than those on graphite, against marks of 25% and 7%. It met our marks on 6 bond lengths in graphene's holes (1.2% off on average; 4 are EXAFS fits of N-doped carbon powders) and on adatoms' sites and magnetism (5 of 6 right, but not Co's site).", "known_errors": "The search can miss a lower path or minimum. A second one, with other random starts and twice the effort, moved 5 of 58 random cases' barriers by over 0.1 eV: one down by 0.4 eV (53%), and four up by 8 to 14%. Another learned potential led DFT to a barrier over 0.1 eV lower in 2 of 27 (by 4 to 5%), and to such a deeper minimum in 1 of 28 (by 7% of its binding). Cells about twice as large moved 10 barriers by 0.05 eV on average (1.5% of their mean, but 45% of the smallest), and their binding energies by up to 7%, though the cases that depend most on the k-mesh weren't among them. In 4 cases VASP, on the same structures, differed by up to 0.02 eV in the barrier (at most 8%) and up to 0.13 eV in the binding energy (29% of that one).", "definitions": "A minimum counts if the guest has pulled none of the sheet's atoms from its place and lies within 3.4 Å of the defect's axis, or else only where no other was found. A landing is the lowest such one that an atom dropped from that side relaxed into, which can lie within the sheet, or at which the proposed paths stopped at over 2.1 Å from the middle on that side, if the way from there has the same top. A barrier is the path's top over that landing, so it leaves out the energy to get away again afterwards. The binding energy is the free atom's and the empty sheet's, less that of the deepest minimum that counts, which needn't lie on the path. A height is over the sheet's middle plane, as that lies about the atom. The solid metal is hcp Hf.", "empty_sheet": {"cell": "Mo40S80", "unstrained_lattice_constant_A": 3.172, "faces_are_alike": true, "widest_straight_channel_radius_to_the_nuclei_A": 2.07, "cell_moment_muB": {"r²SCAN+rVV10": 0.0, "HSE06+rVV10": 0.0, "rev-vdW-DF2": 0.0, "RPBE": 0.0}, "highest_filled_and_lowest_empty_level_from_the_upper_vacuum_eV": {"r²SCAN+rVV10": [-5.43, -5.31], "HSE06+rVV10": [-5.77, -5.17]}, "about": "The cell holds two opposed boundaries, 10.5 Å apart, and its sides were relaxed before the guest came. The second has the other element's like bonds, and the levels can be its."}, "free_atom_moment_muB": {"r²SCAN+rVV10": 2.0, "HSE06+rVV10": 2.0, "rev-vdW-DF2": 2.0, "RPBE": 2.0}, "outcome": "In r²SCAN+rVV10 the opening holds the atom 4.2 eV more tightly than the perfect sheet does, so getting away costs more than passing.", "energies": {"barrier_from_above_eV": {"r²SCAN+rVV10": 1.56, "HSE06+rVV10": 1.34, "rev-vdW-DF2": 1.67, "RPBE": 1.74}, "binding_energy_eV": {"r²SCAN+rVV10": 6.99, "HSE06+rVV10": 7.43, "rev-vdW-DF2": 6.62, "RPBE": 5.74}, "top_over_the_free_atom_eV": {"r²SCAN+rVV10": -5.44, "HSE06+rVV10": -6.09, "rev-vdW-DF2": -4.95, "RPBE": -4.01}, "deepest_minimum_over_the_solid_metal_eV": {"r²SCAN+rVV10": -0.31}, "top_over_the_solid_metal_eV": {"r²SCAN+rVV10": 1.25}, "deepest_minimum_over_an_adatom_on_the_perfect_sheet_eV": {"r²SCAN+rVV10": -4.2, "HSE06+rVV10": -4.8, "rev-vdW-DF2": -4.0, "RPBE": -3.81}, "top_over_an_adatom_on_the_perfect_sheet_eV": {"r²SCAN+rVV10": -2.64, "HSE06+rVV10": -3.46, "rev-vdW-DF2": -2.33, "RPBE": -2.07}}, "agreement": {"barrier_from_above": "The 4 functionals span 0.40 eV (26% of r²SCAN+rVV10's value), and agree on the sign.", "binding_energy": "The 4 functionals span 1.69 eV (24% of r²SCAN+rVV10's value), and agree on the sign.", "top_over_the_free_atom": "The 4 functionals span 2.08 eV (38% of r²SCAN+rVV10's value), and agree on the sign."}, "rates": {"about": "log₁₀ of the passages a second of an atom at the upper landing, by Arrhenius's law with an assumed, and not calculated, attempt frequency of 10¹³ per second. It leaves out getting away on the far side, and the atom's leaving by easier ways.", "at_100_C": {"r²SCAN+rVV10": -8.1, "HSE06+rVV10": -5.1, "rev-vdW-DF2": -9.6, "RPBE": -10.5, "spread_in_decades": 5.4}, "at_400_C": {"r²SCAN+rVV10": 1.3, "HSE06+rVV10": 3.0, "rev-vdW-DF2": 0.5, "RPBE": 0.0, "spread_in_decades": 3.0}}, "landing_from_above": {"height_A": 1.92, "nearest_neighbours_A": {"S": [2.4, 2.53, 2.53], "Mo": [2.67, 2.67, 3.26, 3.26]}, "guest_hirshfeld_moment_muB": 0.41, "guest_bader_charge_e": 1.57, "largest_move_of_a_sheet_atom_A": 0.26, "cell_moment_muB": {"r²SCAN+rVV10": 2.0, "HSE06+rVV10": 2.0, "rev-vdW-DF2": 0.0, "RPBE": 0.0}, "highest_filled_and_lowest_empty_level_from_the_upper_vacuum_eV": {"r²SCAN+rVV10": [-5.27, -4.99], "HSE06+rVV10": [-5.6, -4.85]}}, "top_of_the_path": {"height_A": 0.44, "nearest_neighbours_A": {"S": [2.45, 2.52, 2.57, 2.58, 2.85], "Mo": [2.62, 2.7, 2.72, 2.73]}, "guest_hirshfeld_moment_muB": 0.12, "guest_bader_charge_e": 1.71, "sheet_bonds_opened": ["Mo–S from 2.46 to 3.54 Å"], "largest_move_of_a_sheet_atom_A": 0.69, "cell_moment_muB": {"r²SCAN+rVV10": 2.0, "HSE06+rVV10": 2.0, "rev-vdW-DF2": 2.0, "RPBE": 2.0}, "highest_filled_and_lowest_empty_level_from_the_upper_vacuum_eV": {"r²SCAN+rVV10": [-5.45, -5.27], "HSE06+rVV10": [-5.78, -5.13]}, "energy_of_bending_the_sheet_alone_eV": 4.19}, "path": {"about": "From above to below, in r²SCAN+rVV10, without the finer mesh. Energies count from the landing from above, and the images' include the smearing's entropy.", "steps": [{"minimum_eV": 0.0, "height_A": 1.92, "nearest_neighbours_A": {"S": [2.4, 2.53, 2.53], "Mo": [2.67, 2.67, 3.26, 3.26]}}, {"hop": "climbed", "top_eV": 0.47, "images_height_A": [1.92, 1.9, 1.91, 1.63, 1.29], "images_eV": [0.0, 0.05, 0.42, 0.47, 0.3], "images_cell_moment_muB": [2.0, 2.0, 2.0, 2.0, 2.0]}, {"minimum_eV": 0.3, "height_A": 1.29, "nearest_neighbours_A": {"S": [2.36, 2.5, 2.69, 2.71], "Mo": [2.73, 2.81, 2.83, 2.87]}}, {"hop": "climbed", "top_eV": 1.59, "images_height_A": [1.29, 1.07, 0.44, 0.11, -0.0], "images_eV": [0.3, 0.8, 1.59, 0.96, 0.79], "images_cell_moment_muB": [2.0, 2.0, 2.0, 2.0, 2.0]}, {"minimum_eV": 0.79, "height_A": -0.0, "nearest_neighbours_A": {"S": [2.54, 2.54, 2.65, 2.65, 2.65, 2.65], "Mo": [2.6, 2.6, 2.63, 2.63]}}, {"hop": "a copy of another by symmetry", "top_eV": 1.59, "images_height_A": [0.0, -0.11, -0.44, -1.07, -1.29], "images_eV": [0.79, 0.96, 1.59, 0.8, 0.3], "images_cell_moment_muB": [2.0, 2.0, 2.0, 2.0, 2.0]}, {"minimum_eV": 0.3, "height_A": -1.29, "nearest_neighbours_A": {"S": [2.36, 2.5, 2.69, 2.71], "Mo": [2.73, 2.81, 2.83, 2.87]}}, {"hop": "a copy of another by symmetry", "top_eV": 0.47, "images_height_A": [-1.29, -1.63, -1.91, -1.9, -1.92], "images_eV": [0.3, 0.47, 0.42, 0.05, 0.0], "images_cell_moment_muB": [2.0, 2.0, 2.0, 2.0, 2.0]}, {"minimum_eV": 0.0, "height_A": -1.92, "nearest_neighbours_A": {"S": [2.4, 2.53, 2.53], "Mo": [2.67, 2.67, 3.26, 3.26]}}], "crosses_this_far_from_the_axis_A": 0.0}, "structures": {"about": "Cartesian positions in Å, from r²SCAN+rVV10, of the guest and of 24 of the sheet's atoms about its way.", "cell": [[16.932, 0.0, 0.0], [0.0, 20.971, 0.0], [0.0, 0.0, 17.0]], "empty": ["Mo 1.95 1.17 0.00", "S 0.56 2.29 1.57", "S 0.56 2.29 -1.57", "S -2.35 -3.32 1.53", "S -2.35 -3.32 -1.53", "Mo -1.20 -1.83 0.00", "S -4.81 1.44 1.61", "S -4.81 1.44 -1.61", "Mo -1.20 1.83 0.00", "S -2.35 3.32 1.53", "S -2.35 3.32 -1.53", "Mo -3.78 0.00 0.00", "S -1.87 0.00 1.51", "S -1.87 0.00 -1.51", "Mo 1.17 4.10 0.00", "S 3.65 1.44 1.61", "S 3.65 1.44 -1.61", "Mo 1.17 -4.10 0.00", "Mo 1.95 -1.17 0.00", "S 0.56 -2.29 1.58", "S 0.56 -2.29 -1.57", "S 3.65 -1.44 1.61", "S 3.65 -1.44 -1.61", "Mo 4.69 0.00 0.00"], "landing_from_above": ["Hf 0.55 0.00 1.98", "Mo 1.82 1.27 0.02", "S 0.52 2.51 1.71", "S 0.51 2.41 -1.54", "S -2.40 -3.43 1.59", "S -2.36 -3.37 -1.52", "Mo -1.20 -1.99 0.08", "S -4.81 1.45 1.65", "S -4.76 1.43 -1.56", "Mo -1.20 1.99 0.09", "S -2.39 3.43 1.61", "S -2.36 3.37 -1.50", "Mo -3.74 0.00 0.07", "S -1.82 0.00 1.65", "S -1.73 0.00 -1.33", "Mo 1.18 4.17 0.03", "S 3.59 1.47 1.62", "S 3.59 1.44 -1.58", "Mo 1.18 -4.17 0.01", "Mo 1.82 -1.27 0.01", "S 0.52 -2.51 1.69", "S 0.51 -2.41 -1.56", "S 3.59 -1.48 1.61", "S 3.59 -1.43 -1.59", "Mo 4.61 0.00 0.03"], "top_of_the_path": ["Hf -0.14 0.03 0.57", "Mo 2.26 1.18 0.08", "S 0.56 2.24 1.68", "S 0.45 2.11 -1.28", "S -2.40 -3.54 1.52", "S -2.51 -3.56 -1.73", "Mo -1.37 -2.28 -0.16", "S -4.94 1.51 1.71", "S -4.81 1.46 -1.49", "Mo -1.54 2.21 0.21", "S -2.55 3.63 1.74", "S -2.51 3.48 -1.52", "Mo -3.83 0.05 0.18", "S -2.13 0.48 1.93", "S -1.87 0.00 -1.25", "Mo 1.16 4.05 0.08", "S 3.86 1.44 1.71", "S 3.80 1.43 -1.61", "Mo 1.20 -4.10 -0.05", "Mo 2.23 -1.21 0.02", "S 0.52 -2.27 1.55", "S 0.63 -2.23 -1.54", "S 3.84 -1.49 1.66", "S 3.83 -1.44 -1.64", "Mo 4.86 -0.01 0.04"]}, "run_times": ["relaxation with r²SCAN+rVV10 in our DFT code (3 atoms): 6 s on 8 vCPUs (AMD EPYC).", "starting structures, relaxed by the learned potential PET-MAD-S 1.6 (120 atoms): 82 s on 4 vCPUs (AMD EPYC).", "relaxation with r²SCAN+rVV10 in our DFT code (120 atoms): 46 s on 16 vCPUs (AMD EPYC).", "r²SCAN+rVV10 relaxations in our DFT code, with searches for lower electronic states, 7 runs (120 to 121 atoms): 256 to 2,029 s each on 16 vCPUs (AMD EPYC, AMD EPYC 9755, Intel Xeon).", "a search for resting places and paths, by the learned potential PET-MAD-S 1.6 (121 atoms): 1,966 s on 8 vCPUs (AMD EPYC).", "r²SCAN+rVV10 climbing elastic band in our DFT code, with a search for lower electronic states at its top, 3 runs (121 atoms): 3,881 to 7,257 s each on 16 vCPUs (AMD EPYC 9755, Intel Xeon).", "single points in our DFT code, with searches for lower electronic states, by r²SCAN+rVV10, rev-vdW-DF2, RPBE, 5 runs (1 to 121 atoms): 75 to 4,542 s each on 16 vCPUs (AMD EPYC, AMD EPYC 9755, Intel Xeon).", "HSE06+rVV10 single point in our DFT code, started from r²SCAN+rVV10's, with searches for lower electronic states, 2 runs (121 atoms): 4,719 to 16,659 s each on 16 vCPUs (Intel Xeon).", "single points in our DFT code, with searches for lower electronic states, by r²SCAN+rVV10 (120 atoms): 1,245 s on 16 vCPUs (Intel Xeon).", "HSE06+rVV10 single point in our DFT code, started from r²SCAN+rVV10's, with searches for lower electronic states, 2 runs (1 to 120 atoms): 18 to 126 s each on one H200.", "r²SCAN+rVV10 relaxation of the solid metal in our DFT code (2 atoms): 29 s on 8 vCPUs (AMD EPYC)."]}